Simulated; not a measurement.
{"formula": "PbBi2Te4", "space_group": "R-3m", "property": "one free layer's structure and bands, and the energy to peel it off the crystal", "method": {"name": "r²SCAN+rVV10, with HSE06 for the gap that is marked so", "program": "dft", "known_error": "In our tests its exfoliation energies lay within the wide scatter of measurements for three crystals and 35% under the one measurement for a fourth, the gaps of 11 monolayers were on average a fifth narrower than tunnelling spectra give on a substrate (which itself narrows them), and the ionisation energies of three dichalcogenides were within 0.15 eV of the usual values on a substrate, so that with the narrow gaps their affinities came out 0.4 to 0.6 eV too large, while wide-gap BN's ionisation energy was 1.5 eV too small. Those tests were all without HSE06."}, "notes": ["The layer's other figures leave out spin–orbit coupling.", "The shortest contact between the crystal's layers is Te–Te.", "The layer was relaxed with about 14 Å of vacuum between its images, keeping its symmetry, and wasn't tested for distortions or unstable vibrations. Its cell is converged to about 0.3% by its stress, with any steps made between relaxations in fixed cells.", "The space group and the ground state are the bulk crystal's, as are the sizes of the errors in the later notes, though their warnings about the method hold for the layer too.", "The remaining notes are on the crystal's structure and ground state.", "The ground state's two gaps alone don't show whether spin–orbit coupling has inverted the bands.", "Without spin–orbit coupling, the gap in r²SCAN+rVV10 of a compound of Pb, Bi or Po can be far wider than the real one, as it is in PbTe and Bi₂Te₃.", "With spin–orbit coupling a gap in r²SCAN+rVV10 is usually too narrow, unless the bands are inverted, so it needn't be nearer the real one than the gap without."], "caution": "Some of these results are doubtful; see the notes after them.", "structure": {"free_layer": {"layer_group_in_its_standard_setting": "p-3m1", "cell": {"a": 4.423, "b": 4.423, "gamma": 120.0}, "columns": ["element", "x", "y", "height_Å"], "atoms": [["Pb", 0.0, 0.0, 0.0], ["Bi", 0.6667, 0.3333, -3.994], ["Bi", 0.3333, 0.6667, 3.994], ["Te", 0.0, 0.0, -5.673], ["Te", 0.3333, 0.6667, -1.959], ["Te", 0.6667, 0.3333, 1.959], ["Te", 0.0, 0.0, 5.673]], "relaxed_in": "r²SCAN+rVV10"}, "bulk_crystal": {"cell": {"a": 4.445, "c": 42.489}, "sites": [["Pb", "3a", 0, 0, 0], ["Bi", "6c", 0, 0, 0.4267], ["Te", "6c", 0, 0, 0.1329], ["Te", "6c", 0, 0, 0.2876]], "relaxed_in": "r²SCAN+rVV10", "starting_structure": "a calculated one from the Materials Project"}}, "values": {"exfoliation_energy_meV_per_Å2": 18.7, "exfoliation_energy_meV_per_atom": 46, "layer_band_gap_eV": 1.32, "layer_gap_is_direct": false, "layer_least_direct_gap_eV": 1.44, "layer_valence_top_at": "a point 0.1 of the way from Γ to K", "layer_conduction_bottom_at": "Γ", "layer_band_gap_hse06_eV": 1.46, "layer_band_gap_with_spin_orbit_eV": 0.39, "layer_ionisation_energy_eV": 5.6, "layer_electron_affinity_eV": 4.29, "layer_magnetic_order": "none", "layer_thickness_between_outermost_nuclei_Å": 11.35, "layer_strain_when_freed_percent": -0.5, "layer_spacing_in_the_crystal_Å": 14.16, "shortest_contact_between_layers_Å": 3.85}, "ground_state": {"method": "r²SCAN+rVV10", "program": "dft", "energy_above_hull_meV_per_atom": 0, "magnetic_order": "none"}, "notes_on_the_results": {"notes": ["Where the edges lie is less sure than the gap, since other valleys may come close.", "In HSE06, by the DFT code, at the same positions and without spin–orbit coupling, the layer's gap is 1.46 eV, indirect by 0.17 eV. The crystal's gap in HSE06 is 0.94 eV.", "In the DFT code's r²SCAN+rVV10, the layer's gap is 0.39 eV with spin–orbit coupling and 1.32 eV without. The gaps alone don't show whether it has inverted the bands.", "The remaining notes are on the crystal's structure and ground state.", "Learned potentials relaxed some other structures of this formula and put them higher, and DFT didn't calculate them, so one may still be lower."]}, "run_times": {"this_property": ["r²SCAN+rVV10 single point, 7 runs (7 atoms): from 5 s (25 k-points, cell with vacuum) to 16 s (147 k-points) on 4 vCPUs (AMD EPYC), summing to 78 s.", "r²SCAN+rVV10 single point (7 atoms, 147 k-points): 8 s on 16 vCPUs (AMD EPYC).", "r²SCAN+rVV10 relaxation in a fixed cell, 3 runs (7 atoms, 49 k-points, cell with vacuum): from 13 s (5 steps) to 18 s (4 steps) on 4 vCPUs (AMD EPYC), summing to 47 s.", "r²SCAN+rVV10 single point with band energies, 2 runs (7 atoms, 25 k-points, bands at 50 k-points, cell with vacuum): 7 to 10 s each on 16 vCPUs (AMD EPYC).", "r²SCAN+rVV10 single point with band energies, 10 runs (7 atoms, 25 k-points, cell with vacuum): from 15 s (bands at 25 k-points) to 21 s (bands at 38 k-points) on 4 vCPUs (AMD EPYC), summing to 2.9 min.", "HSE06 single point with band energies, 2 runs (7 atoms): 24 s (36 k-points, bands at 6 k-points, cell with vacuum) and 63 s (100 k-points, bands at 4 k-points) on 16 vCPUs (AMD EPYC).", "r²SCAN+rVV10+SOC single point with band energies, 2 runs (7 atoms, 25 k-points, cell with vacuum): 9 s (bands at 11 k-points) and 10 s (with a search for the band edges over many further k-points) on 16 vCPUs (AMD EPYC).", "Together these used 55 vCPU-minutes."]}}